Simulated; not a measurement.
{"formula": "IrClF4", "space_group": "P2_1", "property": "effective masses", "method": {"name": "r²SCAN+rVV10 without spin–orbit coupling or phonons, as the bare bands' conductivity masses, averaged over each edge's carriers at 300 K", "program": "The DFT code and BoltzTraP2 26.3.1"}, "notes": ["A carrier's mass is the harmonic mean over directions.", "The distance to the next band is the least at one k-point, among the states within 0.1 eV of the edge.", "Spin–orbit coupling on its heavy atoms can change the masses markedly.", "The moments are held in their order, which a real crystal may have lost at 300 K. Another order, even of nearly the same energy, can halve or double a heavy mass.", "Values are capped at 50 mₑ. A heavier mass is only rough, and the interpolation's noise can make it far too light.", "The remaining notes are on the crystal's structure and ground state.", "Without a U, the gap in r²SCAN+rVV10 of a compound with moments on an open d shell can be several times too narrow.", "The magnetic orders were compared without spin–orbit coupling, which is strong on Ir, and can change which is lowest.", "r²SCAN+rVV10 can choose the wrong magnetic order, or give one to a crystal that really has none."], "caution": "Some of these results are doubtful; see the notes after them.", "values": {"electron_mass_mₑ": 22, "electron_masses_by_direction_mₑ": {"along b": 15, "along [101]": 16, "at 13° from [10−1]": "over 50"}, "electron_density_of_states_mass_mₑ": 11, "effective_density_of_conduction_states_at_300_K_per_cm3": 9.6e+20, "distance_to_the_next_conduction_band_of_its_spin_eV": 0.0, "hole_mass_mₑ": 2.5, "hole_masses_by_direction_mₑ": {"along [101]": 1.5, "along b": 1.9, "at 13° from [10−1]": "over 50"}, "hole_density_of_states_mass_mₑ": 3.8, "effective_density_of_valence_states_at_300_K_per_cm3": 1.8e+20, "distance_to_the_next_valence_band_of_its_spin_eV": 0.31}, "structure": {"cell": {"a": 5.605, "b": 5.065, "c": 7.036, "beta": 93.64}, "sites": [["Ir", "2a", 0.0998, 0, 0.183], ["Cl", "2a", 0.3299, 0.8169, 0.4096], ["F", "2a", 0.076, 0.3094, 0.3239], ["F", "2a", 0.1242, 0.6683, 0.0293], ["F", "2a", 0.1789, 0.3725, 0.7246], ["F", "2a", 0.3518, 0.1341, 0.0553]], "relaxed_in": "r²SCAN+rVV10", "starting_structure": "a calculated one from the Alexandria database"}, "ground_state": {"method": "r²SCAN+rVV10", "program": "dft", "energy_above_hull_meV_per_atom": 34, "magnetic_order": "antiferromagnetic"}, "notes_on_the_results": {"notes": ["Electrons: 15.0 mₑ along b, 15.5 along [101] and 320 at 13° from [10−1], with a harmonic mean of 22.3. Their density-of-states mass, with all bands and valleys, is 11.4 mₑ. At the edge's own wavevector, the next band of its spin lies 0.14 eV higher. Among the states within 0.1 eV of the edge, that vertical distance falls to zero.", "Holes: 1.47 mₑ along [101], 1.89 along b and 6700 at 13° from [10−1], with a harmonic mean of 2.48. Their density-of-states mass, with all bands and valleys, is 3.79 mₑ. At the edge's own wavevector, the next band of its spin lies 0.37 eV lower. Among the states within 0.1 eV of the edge, that vertical distance falls to about 0.31 eV.", "The gap of these bands, 0.32 eV, is well under HSE06's, 1.53, so their edges may be other states than the real ones, or have other shapes.", "The magnetic cell is twice as large as the crystal's primitive cell. That folds the bands, so the next band can be the same one, brought from another wavevector.", "The remaining notes are on the crystal's structure and ground state.", "The crystal's relaxation began in space group P1 with 12 atoms in the primitive cell, and ended within 0.03 Å of the higher symmetry of space group P2_1.", "By the formula's charges, its Ir has four 5d electrons, and in an octahedron spin–orbit coupling usually leaves such an ion with no moment (J = 0). So the real crystal may well have no moments on Ir, and no order of them. In our tests K₂OsBr₆ and Ba₂YIrO₆ kept their moments even with the coupling, though both are really non-magnetic (Warzanowski et al., doi:10.1103/PhysRevB.108.125120, 2023; and Hammerath et al., arXiv:1707.06027, 2017)."], "on_the_method": {"known_error": "We have no test on magnets or on bands as narrow as its electrons', whose masses depend strongly on the functional, and whose real carriers often hop as small polarons."}}, "run_times": {"this_property": ["r²SCAN+rVV10 single point with band energies, 6 runs (24 atoms, 96 k-points, spin-polarised): from 62 s (bands at 68 k-points) to 4.4 min (bands at 320 k-points) on 16 vCPUs (Intel Xeon), summing to 16 min.", "BoltzTraP2, band interpolation and Boltzmann transport (24 atoms, 14 bands, 546 irreducible k-points): 11 s on 4 vCPUs (Intel Xeon).", "Together these used 4.3 vCPU-hours."]}}